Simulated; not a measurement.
{"material": "amorphous SiO₂/largely crystalline HfO₂ with an oxide layer of 50% Lu and 50% Y", "family": "dipole layers between amorphous silica and largely crystalline hafnia", "design": {"dopant": "Lu", "codopant": "Y", "share": 50}, "added_cations_1e14_per_cm2": {"Lu": 3.63, "Y": 3.63}, "method": "Learned potentials made this structure. NEP89 quenched the two films, and PET-MAD relaxed them, and then, with every mass set to 25 u, melted the middle of the stack at 5000 K, held it at 3200 K for 4.5 ps, cooled it to 1400 K in 9 ps and then to 100 K, and relaxed it. r²SCAN at 500 eV (PAW, Γ point, dipole correction) then relaxed it for up to 12 steps, towards 0.12 eV/Å. Atoms tagged 0 stayed where the potentials put them, and those tagged 2 moved as one body. The undoped stacks' and crystalline oxides' values were calculated beforehand in the DFT code, with the same PAW files. A threshold shift is the vacuum step of a blank, which is the same stack with a layer of HfO₂, less this stack's.", "check_against_measurements": "This method missed its check: for six elements, differences between mean shifts were 0.32 V off, where 0.25 was allowed and predicting no change gives 0.44. That supports a large change's direction, and not its size. The other quantities are unchecked. No measured shift was compared for Lu. Measured with Y alone, in other stacks: −0.14 V for 0.1 nm of its oxide, and −0.22 V for 0.7 nm (Zheng et al., IEEE Transactions on Electron Devices, 2022).", "limits": "There is no silicon channel, gate metal or fixed charge, and the layer was put at the interface by hand. The potentials have no explicit long-range electrostatics. PET-MAD's energies favour large dipoles more than r²SCAN's do, so it probably exaggerates differences between layers. The slab's free faces can set its gap. The melt's height is fixed by an assumed volume for each oxide, which the added thickness mostly repeats.", "note": "This is one small glass. Its step scatters from glass to glass by 0.6 to 1.2 V, depending on the layer, so only the mean of many is a prediction. A state's shares are as the DFT code divides it among the atoms, and another division would give other shares.", "zero_of_the_shifts": "The blank only adds HfO₂ to HfO₂, which should shift nothing, yet its vacuum step lies 0.26 ± 0.05 V from that of the stack with no layer, for an unknown cause. So the zero of these shifts is unsure by about that much, and those from the blank were mostly more negative than the measured ones.", "threshold_shift_of_all_cells_V": {"mean": -0.373, "standard_error": 0.077, "cells": 128, "mean_from_the_stack_with_no_layer": -0.108}, "r2SCAN": {"vacuum_step_hafnia_less_silica_eV": -1.275, "slab_gap_eV": 4.263, "highest_filled_state_shares": {"O": 0.96, "Si": 0.0, "Hf": 0.04, "Lu": 0.0, "Y": 0.0}, "lowest_empty_state_shares": {"O": 0.39, "Si": 0.0, "Hf": 0.6, "Lu": 0.0, "Y": 0.0}, "threshold_shift_V": -0.554, "largest_force_left_eV_per_angstrom": 0.094, "dopants": {"Lu": {"effective_coordination_number": 5.53, "oxygen_bond_angstrom": 2.227, "share_of_its_oxygens_on_Si": 0.29, "share_of_its_oxygens_on_Hf": 0.71}, "Y": {"effective_coordination_number": 4.87, "oxygen_bond_angstrom": 2.223, "share_of_its_oxygens_on_Si": 0.4, "share_of_its_oxygens_on_Hf": 0.65}}, "Si_O_Si_bridges": 39, "oxygens_on_one_Si": 18, "O_O_bonds": 0}, "structure_from_the_learned_potentials": {"cell_angstrom": [10.5, 10.5, 29.0], "elements": "O O Si O O Si O O O O Si Si O Si O O Si Si Si O Si O O O Si Si O O O O Si Si O O O O Si O O O O O Si O Si Si O Si O O O O Si O O O O O O O O Si O Si Si Si O O Si O O O O O Hf O O O O O O Hf Hf Hf Hf O Hf Hf O O O O O O O Hf O Hf O O O O O O Hf O Hf Hf O O Hf O Hf O O O O O Hf Hf Hf O O Hf O O O Hf O O O Hf Hf O O Hf O O O O Hf Hf O O O O O Lu O O O Lu Lu Y Y Y O O Lu O O Y O O", "tags": "10011100110111100111001010010100011010000001010000110001011001111111010121122121211112211111222221211221122211222122111111112222111221221211222211111111111111111111", "positions_angstrom": [[9.155, 8.701, 11.808], [4.109, 6.675, 7.352], [1.584, 4.051, 7.875], [2.598, 8.029, 10.439], [7.546, 5.827, 10.685], [0.977, 5.254, 10.588], [2.352, 7.379, 5.599], [8.678, 5.124, 7.492], [0.994, 2.506, 12.055], [8.661, 3.558, 9.551], [1.629, 8.667, 6.32], [7.956, 5.589, 15.217], [9.505, 0.44, 17.878], [1.321, 8.078, 9.464], [3.517, 2.963, 12.814], [1.655, 8.47, 7.946], [7.398, 9.168, 8.408], [2.696, 1.208, 16.791], [6.924, 2.442, 14.983], [1.639, 4.251, 9.504], [3.836, 0.393, 6.177], [2.869, 3.189, 7.408], [1.509, 4.199, 14.16], [0.127, 3.354, 7.711], [4.044, 8.454, 11.044], [7.943, 5.652, 6.128], [7.91, 9.407, 5.308], [3.342, 0.571, 15.427], [6.96, 10.434, 7.488], [0.231, 9.211, 9.784], [5.672, 6.67, 7.772], [6.789, 10.482, 5.868], [5.194, 10.15, 5.627], [4.796, 1.835, 10.084], [1.732, 0.049, 12.547], [5.534, 3.272, 6.534], [9.445, 9.674, 10.616], [0.074, 8.82, 5.832], [6.182, 8.06, 8.468], [6.534, 6.389, 6.441], [7.602, 4.289, 5.256], [2.514, 9.981, 5.925], [3.943, 3.288, 6.178], [2.266, 0.942, 10.052], [9.007, 8.393, 6.034], [1.267, 0.985, 11.333], [3.984, 0.674, 7.783], [2.973, 6.073, 6.346], [8.116, 2.613, 7.159], [3.692, 1.853, 5.423], [10.031, 4.916, 11.25], [0.699, 6.62, 9.778], [9.042, 3.619, 8.007], [3.614, 4.779, 5.524], [7.008, 1.477, 5.223], [4.39, 9.793, 10.165], [8.846, 6.849, 5.482], [5.155, 7.272, 10.745], [5.477, 2.557, 15.78], [8.65, 8.45, 7.633], [5.913, 5.393, 8.74], [3.871, 0.704, 9.463], [7.941, 3.48, 11.949], [8.5, 4.523, 10.859], [2.083, 3.603, 12.73], [5.914, 5.835, 10.386], [7.287, 4.06, 15.018], [5.221, 4.739, 11.278], [7.038, 2.917, 5.993], [8.055, 9.795, 9.76], [1.665, 5.462, 7.097], [1.988, 5.093, 11.907], [0.425, 5.933, 23.771], [6.785, 4.247, 18.187], [2.976, 6.167, 17.923], [8.065, 7.675, 21.762], [5.345, 0.679, 21.957], [9.929, 2.493, 15.004], [8.11, 2.423, 23.716], [2.043, 7.948, 18.162], [0.42, 2.434, 23.776], [5.495, 7.841, 19.5], [0.794, 7.781, 19.75], [0.722, 4.0, 19.867], [2.621, 9.72, 14.138], [0.418, 9.436, 23.777], [6.818, 4.174, 23.343], [9.671, 0.542, 15.752], [7.376, 7.463, 18.941], [1.692, 5.802, 16.359], [6.887, 6.125, 16.36], [4.671, 6.085, 20.066], [8.066, 4.172, 21.758], [8.11, 9.42, 23.722], [5.345, 4.179, 21.953], [1.567, 7.685, 23.348], [0.095, 0.681, 21.96], [8.503, 9.082, 18.223], [2.815, 7.69, 21.761], [9.749, 2.485, 20.157], [5.704, 9.682, 15.326], [8.065, 0.671, 21.764], [5.345, 7.682, 21.956], [4.097, 1.148, 17.736], [0.552, 3.943, 16.032], [0.093, 7.684, 21.961], [4.23, 2.43, 22.243], [6.816, 7.675, 23.346], [7.602, 1.39, 16.048], [4.391, 9.472, 20.05], [1.565, 0.684, 23.351], [8.115, 5.919, 23.717], [9.481, 2.428, 22.245], [6.612, 9.854, 18.066], [5.669, 2.427, 23.771], [2.861, 9.436, 23.721], [1.691, 2.174, 19.724], [9.071, 8.996, 16.181], [3.169, 0.633, 19.627], [5.516, 4.477, 16.53], [5.775, 0.488, 16.683], [6.917, 1.89, 13.508], [0.928, 10.062, 15.357], [0.143, 0.737, 19.518], [2.816, 4.182, 21.758], [2.866, 5.934, 23.712], [2.863, 2.437, 23.719], [9.483, 5.928, 22.244], [1.798, 0.399, 17.897], [4.687, 7.368, 17.728], [1.838, 5.769, 19.506], [9.479, 9.431, 22.248], [6.814, 0.674, 23.348], [1.502, 9.733, 20.067], [5.672, 5.928, 23.767], [4.233, 5.931, 22.239], [4.354, 2.259, 20.161], [0.095, 4.179, 21.959], [9.999, 7.564, 18.14], [4.09, 4.413, 17.906], [1.57, 4.182, 23.346], [4.228, 9.431, 22.246], [5.668, 9.427, 23.774], [2.816, 0.688, 21.764], [9.08, 0.144, 13.913], [9.854, 5.794, 20.147], [9.37, 5.349, 15.959], [5.303, 4.05, 19.668], [3.819, 8.664, 12.668], [0.689, 7.511, 14.251], [3.056, 8.094, 15.296], [2.403, 6.231, 14.268], [0.798, 8.097, 16.374], [8.643, 5.598, 18.317], [5.473, 2.78, 11.841], [5.284, 7.644, 15.606], [1.957, 2.606, 16.503], [4.36, 5.631, 15.323], [9.211, 2.003, 12.881], [10.472, 4.096, 18.006], [10.082, 0.703, 11.109], [9.207, 8.369, 13.822], [9.547, 9.379, 20.003], [7.858, 6.64, 14.044]]}, "structure_after_r2SCAN": {"cell_angstrom": [10.5, 10.5, 29.0], "elements": "O O Si O O Si O O O O Si Si O Si O O Si Si Si O Si O O O Si Si O O O O Si Si O O O O Si O O O O O Si O Si Si O Si O O O O Si O O O O O O O O Si O Si Si Si O O Si O O O O O Hf O O O O O O Hf Hf Hf Hf O Hf Hf O O O O O O O Hf O Hf O O O O O O Hf O Hf Hf O O Hf O Hf O O O O O Hf Hf Hf O O Hf O O O Hf O O O Hf Hf O O Hf O O O O Hf Hf O O O O O Lu O O O Lu Lu Y Y Y O O Lu O O Y O O", "tags": "10011100110111100111001010010100011010000001010000110001011001111111010121122121211112211111222221211221122211222122111111112222111221221211222211111111111111111111", "positions_angstrom": [[9.155, 8.445, 11.665], [4.109, 6.675, 7.352], [1.584, 4.051, 7.875], [2.676, 7.932, 10.377], [7.58, 5.736, 10.687], [0.996, 5.184, 10.585], [2.352, 7.379, 5.599], [8.678, 5.124, 7.492], [0.982, 2.325, 11.894], [8.683, 3.516, 9.551], [1.629, 8.667, 6.32], [7.862, 5.226, 14.994], [9.356, 0.012, 17.679], [1.368, 8.01, 9.452], [3.504, 2.766, 12.701], [1.655, 8.47, 7.946], [7.398, 9.168, 8.408], [2.619, 0.908, 16.576], [6.841, 2.067, 14.821], [1.669, 4.204, 9.498], [3.836, 0.393, 6.177], [2.869, 3.189, 7.408], [1.423, 3.856, 14.027], [0.127, 3.354, 7.711], [4.118, 8.395, 10.975], [7.943, 5.652, 6.128], [7.91, 9.407, 5.308], [3.169, 0.359, 15.152], [6.96, 10.434, 7.488], [0.282, 9.139, 9.792], [5.672, 6.67, 7.772], [6.789, 10.482, 5.868], [5.194, 10.15, 5.627], [4.768, 1.787, 10.048], [1.653, -0.184, 12.385], [5.534, 3.272, 6.534], [9.441, 9.524, 10.574], [0.074, 8.82, 5.832], [6.182, 8.06, 8.468], [6.534, 6.389, 6.441], [7.602, 4.289, 5.256], [2.514, 9.981, 5.925], [3.943, 3.288, 6.178], [2.249, 0.815, 9.957], [9.007, 8.393, 6.034], [1.223, 0.805, 11.211], [3.984, 0.674, 7.783], [2.973, 6.073, 6.346], [8.116, 2.613, 7.159], [3.692, 1.853, 5.423], [10.06, 4.86, 11.255], [0.736, 6.56, 9.787], [9.042, 3.619, 8.007], [3.614, 4.779, 5.524], [7.008, 1.477, 5.223], [4.428, 9.736, 10.096], [8.846, 6.849, 5.482], [5.236, 7.219, 10.737], [5.39, 2.175, 15.589], [8.65, 8.45, 7.633], [5.913, 5.393, 8.74], [3.865, 0.642, 9.434], [7.994, 3.379, 11.969], [8.531, 4.437, 10.887], [2.06, 3.366, 12.606], [5.954, 5.77, 10.386], [7.196, 3.689, 14.836], [5.253, 4.67, 11.269], [7.038, 2.917, 5.993], [8.048, 9.769, 9.76], [1.665, 5.462, 7.097], [2.014, 4.926, 11.888], [0.159, 5.519, 23.512], [6.657, 3.838, 17.942], [2.907, 5.775, 17.865], [7.799, 7.26, 21.504], [5.079, 0.265, 21.699], [9.901, 2.106, 14.882], [7.844, 2.009, 23.458], [1.969, 7.556, 18.022], [0.154, 2.019, 23.518], [5.382, 7.494, 19.239], [0.655, 7.37, 19.555], [0.528, 3.589, 19.666], [2.545, 9.453, 13.957], [0.152, 9.022, 23.519], [6.552, 3.76, 23.085], [9.6, 0.144, 15.577], [7.248, 7.02, 18.687], [1.65, 5.436, 16.24], [6.792, 5.767, 16.135], [4.441, 5.707, 19.754], [7.8, 3.758, 21.5], [7.844, 9.006, 23.464], [5.079, 3.765, 21.695], [1.301, 7.27, 23.09], [-0.171, 0.267, 21.702], [8.39, 8.632, 18.006], [2.549, 7.276, 21.503], [9.507, 2.087, 19.912], [5.586, 9.382, 15.272], [7.799, 0.257, 21.506], [5.079, 7.268, 21.697], [4.011, 0.75, 17.515], [0.478, 3.605, 15.88], [-0.173, 7.27, 21.703], [3.964, 2.016, 21.985], [6.55, 7.261, 23.088], [7.542, 1.039, 15.89], [4.184, 9.064, 19.798], [1.299, 0.27, 23.093], [7.849, 5.504, 23.459], [9.215, 2.014, 21.987], [6.491, 9.433, 18.011], [5.403, 2.013, 23.512], [2.595, 9.021, 23.463], [1.459, 1.758, 19.507], [8.94, 8.599, 15.976], [2.971, 0.221, 19.362], [5.405, 4.121, 16.273], [5.771, 0.148, 16.628], [6.886, 1.564, 13.326], [0.806, 9.632, 15.125], [-0.081, 0.344, 19.342], [2.55, 3.768, 21.499], [2.6, 5.52, 23.454], [2.597, 2.023, 23.461], [9.217, 5.514, 21.986], [1.692, 0.038, 17.611], [4.59, 7.007, 17.486], [1.642, 5.361, 19.344], [9.213, 9.017, 21.99], [6.548, 0.26, 23.09], [1.302, 9.346, 19.808], [5.406, 5.514, 23.509], [3.967, 5.517, 21.981], [4.13, 1.878, 19.905], [-0.171, 3.765, 21.701], [9.909, 7.16, 17.927], [3.986, 4.024, 17.65], [1.304, 3.768, 23.088], [3.962, 9.017, 21.988], [5.402, 9.013, 23.516], [2.55, 0.274, 21.506], [8.976, -0.194, 13.755], [9.635, 5.37, 19.913], [9.272, 4.978, 15.741], [5.178, 3.637, 19.42], [3.907, 8.62, 12.579], [0.552, 7.053, 14.122], [2.965, 7.773, 15.066], [2.323, 5.876, 14.121], [0.751, 7.7, 16.205], [8.496, 5.181, 18.05], [5.477, 2.682, 11.787], [5.178, 7.309, 15.36], [1.922, 2.342, 16.395], [4.313, 5.279, 15.028], [9.134, 1.722, 12.803], [10.315, 3.706, 17.804], [10.026, 0.558, 11.046], [9.142, 7.993, 13.662], [9.34, 8.965, 19.799], [7.767, 6.274, 13.818]]}, "run_times": ["melt and quench of 2 cells with the learned potential PET-MAD, 64 runs (164 atoms): 2,047 to 5,212 s each on 4 vCPUs (AMD EPYC, Intel Xeon).", "r²SCAN relaxation, 128 runs (164 atoms): 135 to 1,045 s each on 16 vCPUs (AMD EPYC, Intel Xeon).", "HSE06 single point, 4 runs (164 atoms): 810 to 1,024 s each on 16 vCPUs (Intel Xeon)."]}